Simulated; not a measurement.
{"formula": "ScIn(BO3)2", "space_group": "R-3", "property": "effective masses", "method": {"name": "r²SCAN without spin–orbit coupling or phonons, as the bare bands' conductivity masses, averaged over each edge's carriers at 300 K", "program": "The DFT code and BoltzTraP2 26.3.1", "known_error": "In our tests against HSE06 with spin–orbit coupling, r²SCAN's mean masses were 8% off for the electrons of 12 semiconductors and 13% off for the holes of nine, which were mostly too light."}, "notes": ["A carrier's mass is the harmonic mean over directions.", "The distance to the next band is the least at one k-point, among the states within 0.1 eV of the edge.", "Coordinates of k are in the reciprocal axes of the conventional cell.", "The remaining notes are on the crystal's structure and ground state.", "The gap in r²SCAN is typically 20 to 30% too narrow, by our tests."], "values": {"electron_mass_mₑ": 0.75, "electron_masses_by_direction_mₑ": {"in the ab plane": 0.68, "along c": 0.97}, "electron_density_of_states_mass_mₑ": 0.73, "effective_density_of_conduction_states_at_300_K_per_cm3": 1.6e+19, "conduction_bottom_at": "Γ", "distance_to_the_next_conduction_band_eV": 0.59, "hole_mass_mₑ": 1.7, "hole_masses_by_direction_mₑ": {"in the ab plane": 1.4, "along c": 3.0}, "hole_density_of_states_mass_mₑ": 4.3, "effective_density_of_valence_states_at_300_K_per_cm3": 2.3e+20, "valence_top_at": "zone-boundary point k = (0.5, 0, 0.5)", "distance_to_the_next_valence_band_eV": 0.28}, "structure": {"cell": {"a": 4.804, "c": 15.387}, "sites": [["Sc", "3a", 0, 0, 0], ["In", "3b", 0, 0, 0.5], ["B", "6c", 0, 0, 0.2503], ["O", "18f", 0.0084, 0.2907, 0.7493]], "relaxed_in": "r²SCAN", "starting_structure": "a calculated one, made by putting other elements into a structure from the Materials Project or the Crystallography Open Database and relaxing it with the learned potential PET-OMat"}, "ground_state": {"method": "r²SCAN", "program": "dft", "energy_above_hull_meV_per_atom": 0, "magnetic_order": "none"}, "run_times": {"this_property": ["r²SCAN single point with band energies (10 atoms, 100 k-points, bands at 114 k-points): 12 s on 4 vCPUs (AMD EPYC).", "r²SCAN single point with band energies, 4 runs (10 atoms, 100 k-points): from 7 s to 9 s (both of those: bands at 320 k-points) on 16 vCPUs (AMD EPYC), summing to 33 s.", "BoltzTraP2, band interpolation and Boltzmann transport (10 atoms, 4 bands, 625 irreducible k-points): 16 s on 4 vCPUs (Intel Xeon).", "Together these used 11 vCPU-minutes."]}}